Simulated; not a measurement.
{"step": "Ir(MeCp)(chd)* + H* → Ir(chd)* + MeCpH*", "abbreviations": {"MeCpH": "1-methylcyclopentadiene, C6H8", "MeCp": "methylcyclopentadienyl, C6H7", "chd": "1,3-cyclohexadiene, C6H8"}, "face": "Ir(100)", "about": "Part of a network of reactions for the thermal atomic layer deposition of Ir on itself. The slab was cut from the crystal at rev-vdW-DF2's lattice (a = 3.859 Å), and is 7.7 Å thick, with its lowest 60% of atoms held. In rev-vdW-DF2 its surface energy is 22% above that of the lowest face that was tried, (111). In rev-vdW-DF2's tests of this slab with Cl, CO and an adatom, a finer k-mesh than the energies' moved an energy of adsorption by up to 0.009 eV (0.5%), a wider cell (where the site was the same) by 0.02 eV (0.9%), and more held layers by 0.06 eV (3.3%), where the percentages are of those energies' mean size. This face is as it was cut. A real clean Ir(100) takes on a denser, nearly hexagonal top layer, which many adsorbates undo, and which wasn't calculated.", "method": "Plane-wave PAW DFT in our DFT code. rev-vdW-DF2 made the structures and vibrations, from starts that learned potentials proposed, and r²SCAN+rVV10, optB88-vdW and RPBE are single points on those structures. optB88-vdW is close kin to rev-vdW-DF2, so their agreement shows little, and RPBE has no dispersion, so it binds large fragments too weakly. A star marks what is adsorbed. Each fragment is alone in its cell on a clean face, where a film that grows is crowded and rough. Energies are electronic, with no zero-point energy unless they say so. The slab is Ir125, with its lowest 75 atoms held, in a cell of 1.86 nm² by 30 Å, with a dipole correction. Its k-mesh is 2×2 shifted for structures and 3×3 shifted for energies, which are extrapolated from a Gaussian smearing of 0.2 eV. Each energy had a search for lower electronic states. rev-vdW-DF2's also tested for a magnet, and the other methods have spin only where it found one. Wavenumbers are with the slab held still, so by the reduced mass the stretch of a bond to one of its atoms is too low, by up to about half where that atom is much the lighter. Reactants and products are each at their lowest found, and apart, from runs that aren't among those timed here. For a metal complex that any cycle doses, a whole silane, H2, O2, O3 and N2O, that is only among the forms in which it lands from the gas. Atoms count as bonded within 1.22 times the sum of their covalent radii plus 0.1 Å, and hollows of different stacking aren't told apart.", "search": "The learned potential PET-MAD began 64 scans, and refined the lowest. Another learned potential climbed from 32 copies of the lowest tops. A second search began from a low pose of Ir(MeCp)(chd)* that DFT had relaxed. DFT tried 5 of the lowest paths, and a lower one may exist. Moves between sites and conformers are taken to be faster than the step. One calculator jumped between all these structures, which is the likely cause of any warning on its trajectory's energy.", "known_errors": ["Against 15 barriers of small molecules on Ru, Rh, Ir and NiAl, derived from measurements (three are those of functionals that match molecular beams, one of them RPBE), the mean absolute error was 0.41 eV (46% of the mean size) in rev-vdW-DF2, 0.50 (55%) in r²SCAN+rVV10, 0.35 (39%) in optB88-vdW and 0.16 (18%) in RPBE. On average rev-vdW-DF2 put the 7 from the gas 0.56 eV (77%) too low, the 5 splittings on the surface 0.29 eV (31%) too low and the 3 recombinations 0.28 eV (22%) too high. In rev-vdW-DF2, 29 differences between them of over 0.2 eV (0.87 on average) were 58% off, and 86% had the right sign. So rev-vdW-DF2 missed our pass mark (0.2 eV and 25%, with differences under 50% off and 85% right in sign). RPBE met it. Trends between faces are barely tested. No measured case had a halogen, a precursor or a large ligand, or was on Mo or a silicide.", "In all 26 whole reactions that were checked against tabulated enthalpies (of metal halides, carbonyls and RuO₄), all four methods put the way from the gaseous precursor to the film too far uphill, by a mean 1.6 to 1.9 eV a molecule (47% to 57% of the mean size). Their spread doesn't show this error, and how it's shared among the steps is unknown.", "A random 162 steps were searched again on PET-MAD alone, about three times as hard and from another seed. In rev-vdW-DF2 its top was over 0.1 eV lower (about 14% of a typical barrier) in 24, and that much higher in 11. Only 10 of the lower ones were converged saddles that lead to the products, and those were at most 0.5 eV lower.", "As a test of the program alone, VASP made r²SCAN+rVV10 single points on the same structures for 1099 steps of smaller fragments without spin. Its barriers differed from our DFT code's by a mean 0.004 eV (0.6% of their mean size), and by at most 0.03."], "outcome": "The top is a saddle that was converged on DFT's forces, with a negative curvature along its mode. DFT relaxations from its two sides gave the structures before and after it. Those could stop at 0.05 eV/Å, so either may be a shelf and no true minimum. It's the highest point of a path of several stages, not all of which DFT followed.", "top_above_the_reactants_eV": {"rev-vdW-DF2": 1.1, "r²SCAN+rVV10": 1.15, "optB88-vdW": 1.01, "RPBE": 1.0, "range": "0.15 eV, 14% of their mean size (0.14 eV without RPBE)"}, "reaction_energy_eV": {"rev-vdW-DF2": -0.4, "r²SCAN+rVV10": -0.35, "optB88-vdW": -0.5, "RPBE": -0.78, "range": "0.43 eV, 85% of their mean size (0.15 eV without RPBE)", "signs": "agree"}, "rates": {"about": "By transition-state theory, at kT/h over the highest in free energy of the top and the two sides, with no tunnelling, diffusion or count of equivalent paths. Where two fragments meet, a constant is per site, and is to be multiplied by both coverages. The adsorbate's atoms vibrate harmonically on a rigid slab, with imaginary modes and those under 50 cm⁻¹ raised to that, which understates the entropy of what is loosely bound.", "°C": [200, 300, 400], "forward": {"rev-vdW-DF2_zero_point_change_to_the_top_eV": 0.12, "rev-vdW-DF2_prefactor_over_the_top_at_300_°C_per_s": "1.2e+13", "log10_rate_constant_per_s": {"rev-vdW-DF2": [0.1, 2.4, 4.0], "r²SCAN+rVV10": [-0.5, 1.9, 3.6], "optB88-vdW": [1.0, 3.1, 4.6], "RPBE": [1.2, 3.3, 4.7], "range": [1.7, 1.4, 1.1], "range_without_RPBE": [1.5, 1.2, 1.0]}}, "backward": {"rev-vdW-DF2_zero_point_change_to_the_top_eV": 0.0, "rev-vdW-DF2_prefactor_over_the_top_at_300_°C_per_s": "1.4e+12", "log10_rate_constant_per_s": {"rev-vdW-DF2": [-3.9, -1.1, 0.9], "r²SCAN+rVV10": [-4.0, -1.2, 0.8], "optB88-vdW": [-4.0, -1.2, 0.8], "RPBE": [-6.9, -3.5, -1.2], "range": [3.0, 2.4, 2.1], "range_without_RPBE": [0.1, 0.1, 0.1]}}}, "in_rev-vdW-DF2": {"apart": {"Ir(MeCp)(chd)*": "Ir to 4 Ir; C to 1 Ir (×4)", "H*": "H to 2 Ir", "Ir(chd)*": "Ir to 4 Ir", "MeCpH*": "C to 1 Ir (×4)"}, "along_the_path": {"before": {"eV_against_the_top_on_the_structures_mesh": -0.33, "parting_Ir1–C11_Å": 2.14, "forming_C13–H29_Å": 1.1, "bonded": "Ir to 4 Ir; C to 1 Ir (×3)"}, "top": {"eV_against_the_top_on_the_structures_mesh": 0.0, "parting_Ir1–C11_Å": 2.42, "forming_C13–H29_Å": 1.1, "bonded": "Ir to 4 Ir; C to 1 Ir (×4)"}, "after": {"eV_against_the_top_on_the_structures_mesh": -0.14, "parting_Ir1–C11_Å": 2.91, "forming_C13–H29_Å": 1.11, "bonded": "Ir to 4 Ir; C to 1 Ir (×4)"}}, "at_the_top": {"bonds_to_the_slab_Å": {"Ir1–Ir(s)": [2.61, 2.65, 2.66, 2.74], "C6–Ir(s)": [2.17], "C7–Ir(s)": [2.17], "C9–Ir(s)": [2.21], "C11–Ir(s)": [2.38]}, "own_bonds_Å": {"C2–C6": 1.52, "C6–C7": 1.5, "C7–C9": 1.44, "Ir1–C11": 2.42, "C9–C11": 1.5, "C6–C13": 1.53, "C11–C13": 1.55, "Ir1–C15": 2.19, "Ir1–C17": 2.2, "C15–C17": 1.43, "Ir1–C19": 2.23, "C17–C19": 1.43, "C19–C21": 1.52, "C21–C24": 1.54, "Ir1–C27": 2.24, "C15–C27": 1.43, "C24–C27": 1.51}, "bader_charge_e": 0.17, "bader_charges_e": {"Ir1": 0.28, "C2": 0.02, "C6": -0.07, "C7": -0.1, "C9": -0.09, "C11": -0.18, "C13": 0.03, "C15": -0.08, "C17": -0.09, "C19": -0.08, "C21": 0.05, "C24": 0.05, "C27": -0.08}, "work_function_eV": {"clean": 5.81, "with_it": 4.5}, "d_band_centre_of_the_bonded_atoms_when_clean_eV": -2.03, "largest_move_of_a_slab_atom_Å": 0.22, "wavenumbers_cm-1": "88i 44 63 75 95 101 114 133 142 189 219 227 247 268 293 318 328 334 394 423 446 530 544 567 577 613 700 781 797 806 817 824 835 850 864 873 906 920 926 932 971 980 984 990 1000 1012 1050 1054 1098 1102 1123 1140 1154 1156 1187 1216 1219 1239 1289 1296 1310 1315 1346 1384 1395 1407 1408 1415 1421 1448 1456 2835 2873 2914 2923 2929 2953 2966 2997 2998 2998 3039 3041 3046 3055 3061 3085", "structure_Å": "Ir1 0.00 0.00 1.89; C2 1.61 -5.26 2.95; H3 1.27 -5.29 4.00; H4 2.67 -4.94 2.93; H5 1.57 -6.28 2.54; C6 0.73 -4.30 2.16; C7 -0.72 -4.66 2.09; H8 -1.08 -5.62 2.46; C9 -1.54 -3.47 2.12; H10 -2.58 -3.47 2.44; C11 -0.69 -2.27 2.36; H12 -1.17 -1.70 3.17; C13 0.68 -2.89 2.75; H14 0.64 -3.01 3.86; C15 -0.37 1.80 3.09; H16 -0.77 2.68 2.58; C17 1.04 1.53 3.09; H18 1.75 2.21 2.62; C19 1.39 0.24 3.61; H20 2.42 -0.09 3.42; C21 0.73 -0.23 4.89; H22 0.94 -1.30 5.04; H23 1.22 0.29 5.73; C24 -0.78 0.04 4.88; H25 -1.36 -0.89 4.99; H26 -1.07 0.67 5.74; C27 -1.20 0.76 3.61; H28 -2.28 0.85 3.43; H29 1.57 -2.29 2.53; Ir(s) -1.33 -1.50 0.21; Ir(s) -1.40 1.27 0.01; Ir(s) 1.40 -1.45 0.03; Ir(s) 1.38 1.25 0.01; Ir(s) 1.34 -4.24 0.07; Ir(s) -1.40 -4.28 0.07"}}, "notes": ["Whatever has over nine atoms other than H is in a wider cell than the rest. Each energy is taken against its own cell's clean slab."], "doubts": ["Some of these results are doubtful; see the notes after them."], "notes_on_the_results": {"doubts": ["Ir(MeCp)(chd)* has a ring that lies on the slab, and holds its Ir by only one carbon, so it's well on the way to splitting."]}, "run_times": ["a search for a fragment's poses with the learned potential PET-MAD (153 atoms): 2,075 s on 16 vCPUs (Intel Xeon).", "a search for a step's saddles with the learned potential PET-MAD, 2 runs (154 atoms): 8,554 to 8,917 s each on 16 vCPUs (AMD EPYC).", "rev-vdW-DF2 search for a saddle and its ends in our DFT code, with the learned potential PET-MAD choosing the steps, 2 runs (154 atoms): 3,282 to 15,822 s each on 16 vCPUs (Intel Xeon).", "rev-vdW-DF2 relaxation of a slab in our DFT code (125 atoms): 186 s on 16 vCPUs (Intel Xeon).", "a run of our DFT code that needed more memory, 2 runs (125 to 154 atoms): 231 to 403 s each on 16 vCPUs (AMD EPYC, Intel Xeon).", "rev-vdW-DF2 single point on a slab in our DFT code, with a search for lower electronic states, 2 runs (125 to 154 atoms): 626 to 959 s each on 32 vCPUs (AMD EPYC, Intel Xeon).", "r²SCAN+rVV10 single point on a slab in our DFT code, with a search for lower electronic states, 2 runs (125 to 154 atoms): 1,051 to 1,150 s each on 16 vCPUs (Intel Xeon).", "optB88-vdW single point on a slab in our DFT code, with a search for lower electronic states, 2 runs (125 to 154 atoms): 213 to 493 s each on 16 vCPUs (AMD EPYC, Intel Xeon).", "RPBE single point on a slab in our DFT code, with a search for lower electronic states, 2 runs (125 to 154 atoms): 152 to 178 s each on 16 vCPUs (AMD EPYC).", "rev-vdW-DF2 single point on a slab in our DFT code, with a search for lower electronic states (125 atoms): 294 s on 16 vCPUs (Intel Xeon).", "searches for saddles and their ends with a learned potential, and not DFT (154 atoms): 55 s on one shared H100.", "rev-vdW-DF2 force constants of an adsorbate by finite differences in our DFT code, 5 runs (154 atoms): 1,655 to 3,977 s each on 16 vCPUs (AMD EPYC, Intel Xeon)."]}